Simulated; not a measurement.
{"formula": "AgZr4Se8", "space_group": "R-3m", "property": "optical response and colour of a metal", "method": {"name": "r²SCAN+rVV10", "program": "dft", "known_error": "In our tests on 21 metals, its reflectance near 633 nm missed the measured one by 4 percentage points in the median, but by 19 to 28 in copper, TiN and AuAl₂, and in an earlier test by 38 in VN."}, "notes": ["The spectrum is that of independent particles, without local fields or spin–orbit coupling. The free electrons' damping isn't calculated, but taken as 0.1 eV. The transitions between bands are smeared by 0.1 eV, and their lifetimes, which would smooth peaks and dips, are left out.", "A reflectance is a flat surface's at normal incidence, and the colour is that of its mirror reflection in daylight. They and ε are means over polarisations. The film is free-standing and has that mean ε, and the sunlight is AM1.5G. The sphere is far smaller than the wavelength, and a value for a range is a mean over photon energy.", "The lowest plasmon is taken as the first energy at which ε₁ rises through zero with an ε₂ under 2, or under 5 if that zero is sharp. The strongest peak of energy loss can lie far higher."], "structure": {"cell": {"a": 7.566, "c": 19.961}, "sites": [["Ag", "3a", 0, 0, 0], ["Zr", "3b", 0, 0, 0.5], ["Zr", "9d", 0.5, 0, 0.5], ["Se", "6c", 0, 0, 0.2461], ["Se", "18h", 0.1649, 0.8351, 0.5799]], "relaxed_in": "r²SCAN+rVV10", "starting_structure": "a calculated one from the Alexandria database"}, "values": {"unscreened_plasma_energy_of_free_electrons_eV": 2.22, "least_unscreened_plasma_energy_over_polarisations_eV": 0.91, "polarisation_of_plasmon_and_onset": "across c", "lowest_plasmon_eV": 0.8, "interband_onset_eV": null, "width_of_clear_window_above_plasmon_eV": 0.58, "reflectance_percent": {"450 nm": 27, "550 nm": 39, "633 nm": 40, "650 nm": 39}, "permittivity_at_633_nm": {"ε1": 11, "ε2": 12}, "interband_ε2": {"0.5 eV": 0.44, "0.75 eV": 0.23, "1 eV": 0.1, "1.25 eV": 0.28, "1.5 eV": 2.8, "2 eV": 12, "3 eV": 4.4, "5 eV": 11}, "colour_CIELAB": {"L*": 68, "a*": -3, "b*": 15, "C*": 15}, "sunlight_absorbed_by_an_opaque_piece_percent": 67, "daylight_through_a_10_nm_film_percent": 40, "width_of_hyperbolic_range_eV": 0.34, "absorption_of_a_small_sphere_in_water_um2_per_um3": {"400 to 700 nm": 14, "700 to 1350 nm": 1.2}, "mean_interband_ε2_from_800_to_2500_nm": 0.56}, "ground_state": {"method": "r²SCAN+rVV10", "program": "dft", "energy_above_hull_meV_per_atom": 65, "magnetic_order": "none"}, "notes_on_the_results": {"notes": ["The free electrons' plasma energy is 2.22 eV (2.6 across c and 0.9 along c). The plasmon is given for light polarised across c, where the crystal conducts best. With the transitions between bands, the lowest plasmon lies at 0.80 eV, where that polarisation's ε₁ rises through zero and ε₂, with the free electrons' part, is 1.5. By axis, the lowest plasmons are: 0.80 eV across c and none under 8 eV (a zero at 0.33 eV is too damped) along c.", "Up to 8 eV, the mean ε₂ of the transitions between bands has local peaks of 12 at 2.0 eV and 11 at 5.0 eV. For light polarised across c, the ε₂ of the transitions between bands is already over 1 at 0.3 eV, the lowest energy that is looked at, so no onset is given. But it falls under 1 higher up. Counting only energies below 5 eV, it stays there longest from 0.41 eV, and that stretch ends at 1.38 eV. It stays under 1 from the plasmon up to 1.38 eV, which is a clear window of 0.58 eV.", "At 633 nm, by axis, ε is 11 + 16i across c and 11 + 3.9i along c. Depending on the polarisation, it reflects 45% across c and 31% along c, a contrast of 14 points.", "Between 0.5 and 5 eV, a small sphere of it in water absorbs with its most prominent peak at 0.71 eV, where its cross-section for each volume is 23 μm² per μm³ and ε is −3.3 + 2.2i for the polarisation that absorbs most. By 5 eV that cross-section has risen further, to 32. The sphere's plasmon needs ε₁ near −3.5 and a small ε₂.", "From 0.40 eV to 0.74 eV the crystal is hyperbolic: ε₁ is negative for one polarisation and positive for another, and in both larger in size than ε₂. The loss matters least at 0.48 eV, where ε is −21 + 6.5i across c and 4.2 + 1.2i along c. Its lower end is set by the positive ε₁, and just beyond it ε is 2.1 + 2.3i along c. Its upper end is set by the negative ε₁, and just beyond it ε is −1.7 + 1.9i across c.", "The remaining notes are on the crystal's structure and ground state.", "The ground state's Fermi level lies about 0.4 eV above a gap of about 0.4 eV, with 1 electron between them for every 13 atoms."]}, "run_times": {"this_property": ["r²SCAN+rVV10 single point with independent-particle optics (13 atoms, 6×6×6 k-mesh, 211 bands, k·p interpolation between the k-points): 53 s on 16 vCPUs (Intel Xeon)."]}}